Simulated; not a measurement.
{"property": "capture of carriers at a defect's level", "host": "monoclinic HfO₂", "formula": "HfO2", "space_group": "P2_1/c", "defect": "Ca on a site of Hf next to Ta on a site of Hf", "symbol": "Ca_Hf–Ta_Hf", "level": "(0/-1)", "series": ["Capture at the levels of Ca_Hf–Ta_Hf in monoclinic HfO₂", "Capture at the (0/-1) level of Ca_Hf in monoclinic HfO₂, alone and with a neighbouring defect", "Capture at the (0/-1) level of Ta_Hf in monoclinic HfO₂, alone and with a neighbouring defect"], "method": "Every value is calculated by DFT, and not measured, in our plane-wave PAW DFT code. Each is under its method's name: the screened hybrid HSE06; DD-r²SCAN, which is r²SCAN with a share of 1/ε∞ = 0.22 of unscreened exact exchange; the middle-range hybrid HISS; or plain r²SCAN, whose gap is too narrow. The cell has 144 sites, on r²SCAN's lattice, with one mean-value k-point and smooth cutoffs centred on 510 eV (HSE06 and HISS) and 540 eV (DD-r²SCAN and r²SCAN). Each charge's start came from a search of many sites, shapes and spins in r²SCAN and HSE06, on an earlier build. HSE06 relaxed those starts. To find two states that a downhill path joins, one charge's structure is then given the other charge and relaxed. Each method relaxed both states at those spins, and followed each along the line through the minima, with closed shells kept unpolarised. Lower electronic states were searched for at both minima's structures, and not at the other points. The points take a looser SCF tolerance than the default, which moved a test's energy by under 0.2 meV. Where the carrier leaves its orbital on the defect, the difference of the two curves is extended as a straight line. Levels have Kumagai and Oba's correction (Phys. Rev. B 89, 195205), and count from that method's own band edges. The ions beyond the cell are added, as a second vibration that a point charge displaces, to the relaxation energies, Huang–Rhys factors, light, barriers and cross-sections. Cross-sections follow Alkauskas, Yan and Van de Walle (Phys. Rev. B 90, 075202), on each method's anharmonic curves. All take HSE06's electron–phonon coupling with the bands within 26 meV of the edge, uncorrected for the cell's charge, and a point charge's Sommerfeld factor at HSE06's harmonic mean mass. That analysis is by our own code. There is no spin–orbit coupling, dispersion term, vibrational entropy or narrowing of the gap by vibrations.", "lab_check": {"result": "This kind missed most of the marks that were set before it was compared with measurements. Only its levels passed. The figures are HSE06's, mostly for Si, Ge and GaN, and no gate oxide or silicon nitride was checked.", "levels": "Passed in HSE06 and DD-r²SCAN, and missed in the other two. 55 of 57 were found, and missed by 0.13 eV on average (10% of the gap), and by up to 0.67. DD-r²SCAN's missed by 0.13, HISS's by 0.18 and r²SCAN's by 0.28. Differences within a host missed by 0.14 eV, which is 90% of their mean size, though those over 0.2 eV had the right sign in 93% of pairs. The only three in oxides (Ga₂O₃ and ZnO) were all about 0.4 eV too shallow (34 to 71% of their depth). HSE06's gaps of GaN and AlN are 8% too narrow, and the other hybrids' 5 to 16% too wide. Oxides' gaps may be further off.", "relaxation_energies": "Missed. 20 were too large by 0.17 eV on average (53% of the measured mean), as an offset and not a factor, and the other hybrids' were larger still. In GaN about 0.07 eV of that comes from how the measured ones are defined. Changes within a host were good to 28%, and those over 0.1 eV had the right sign in 96% of pairs. Ten phonon energies were 37% too low, largely as they leave out the ions beyond the cell.", "light": "Missed. All 16 energies were too low, by 0.45 eV on average (17%; DD-r²SCAN's missed by 12% and HISS's by 11%) and by up to 1.3 in ZnO, though changes over 0.2 eV within a host all had the right sign. Ten widths in GaN were within 11% on average, but their order was unreliable.", "cross_sections": "Missed badly. 30 of 44 got a value. The 16 that release under three times their relaxation energy were off by a median factor of 10, and by up to 10⁵. The other 14 were off by a median factor of about 6,000, and by up to 10¹⁰ or more, nearly all too low, as were all 7 at attractive centres.", "barriers": "Missed. The cross-sections' own had a value for only 11, which missed by 0.02 eV on average, or as much as their size. Of the 16 classical barriers on the curves, 8 were under 0.1 eV, and the rest were 0.12 to 2.3 eV. So a high barrier or a small cross-section here doesn't show that the real capture is slow."}, "known_error": "A random sample, of 69 levels of 25 defects, was repeated in HSE06 in a cell about twice as large, at one k-point. In gaps over 2 eV the levels moved by 0.3% of the gap on average, the relaxation energies by 1.5% of their mean and the barriers by 5% of theirs. In narrower gaps those were 1.3%, 7% and 27%, the last mostly in a few cases. Cross-sections typically moved under twofold, but at worst by over 10⁵ (in Ge). By the later, fuller set of those repeats, about one in nine distances between the minima, and one in seven Huang–Rhys factors, moved by 10% or more. Searching 26 crossings in all coordinates changed their barriers by about 20% of their mean, and lowered 5 by over 0.1 eV. In a small cell, VASP's HSE06 repeated 172 sums of the two relaxation energies to 0.3% of their mean in the wider gaps, and to 0.5% in the narrower. In one more it ended in another electronic state, and was 55% higher. A barrier that rests on an extended curve is rough. Searching 61 defects again, with three times the random moves, found a lower state at 7 of their 183 stable charges (4%).", "definitions": "Q is the mass-weighted distance along the straight line from the higher charge's minimum (x = 0) to the lower's (x = 1). A charge's relaxation energy is its energy at the other's structure above its own minimum. Its phonon energy is from the cell's curvature along Q about that minimum, and its Huang–Rhys factor counts the phonons in its relaxation. A barrier on the curves is the least classical energy at which the two states meet, with the carrier at its band's edge. Tunnelling or a crossing off the line can make a real activation energy far lower, and a repulsive centre's field adds to it. Marcus's is (released − λ)²/4λ, for the mean relaxation energy λ, where the two are within twofold. A capture is inverted if it releases more than the final charge's relaxation energy. Light's energies are vertical ones, between the level and that band's edge. They're given where they lie in the gap and both charges keep the carrier on the defect, and don't show that it glows. A width is at half height, for a Gaussian. It takes one vibration along the line for all those in the cell, and so is narrower than they would give wherever soft and stiff ones both take part. A cross-section is for direct capture by many phonons alone, into one final structure, and is the coefficient over √(3kT/m), with the density-of-states mass. It leaves out capture through excited or hydrogen-like states, other vibrations, Auger capture and light, so a real one can be far larger. The carrier is taken to be in its band, though many oxides trap holes by themselves. A host's atom between the sites, with an empty site beside it, has sometimes just swung aside by about 1 Å, with its bonds whole. A small v is a vacancy.", "notes_with_values_in_HSE06_unless_they_name_another_method": ["In this host HSE06 traps a hole with no defect, about 0.11 eV from its band's edge. So a defect binds one only by as much as its level is deeper than that.", "Some of these results are doubtful; see the notes after them."], "band_gap_eV": {"HSE06": 5.72, "DD-r²SCAN": 6.58, "HISS": 6.58, "r²SCAN": 4.59}, "level_above_valence_band_eV": {"HSE06": 0.74, "DD-r²SCAN": 1.19, "HISS": 1.21, "r²SCAN": 0.08}, "distance_between_the_minima_u½Å": {"HSE06": 3.48, "DD-r²SCAN": 3.47, "HISS": 3.48, "r²SCAN": 3.21}, "longest_move_of_an_atom_Å": {"HSE06": 0.24, "DD-r²SCAN": 0.23, "HISS": 0.22, "r²SCAN": 0.22}, "part_of_each_relaxation_energy_from_ions_beyond_the_cell_eV": 0.28, "states": [{"charge": 0, "net_spin_μB": 1, "structure_in_HSE06": "One Ca lies on a 7-fold site of Hf, with 7 O at 2.25 to 2.37 Å. One Ta lies on a 7-fold site of Hf, with 7 O at 1.87 to 2.24 Å. Those two atoms are 3.94 Å apart.", "relaxation_is_a_rough_one_from_an_extended_curve_in": "HSE06, DD-r²SCAN, HISS and r²SCAN", "relaxation_energy_eV": {"HSE06": 1.18, "DD-r²SCAN": 1.34, "HISS": 1.47, "r²SCAN": 1.17}, "phonon_energy_meV": {"HSE06": 29, "DD-r²SCAN": 29, "HISS": 30, "r²SCAN": 24}, "Huang_Rhys_factor": {"HSE06": 35.0, "DD-r²SCAN": 40.0, "HISS": 43.0, "r²SCAN": 40.0}}, {"charge": -1, "net_spin_μB": 0, "structure_in_HSE06": "One Ca lies on a 7-fold site of Hf, with 7 O at 2.18 to 2.37 Å. One Ta lies on a 7-fold site of Hf, with 7 O at 1.86 to 2.23 Å. Those two atoms are 3.95 Å apart.", "relaxation_energy_eV": {"HSE06": 1.67, "DD-r²SCAN": 1.71, "HISS": 1.77, "r²SCAN": 1.4}, "phonon_energy_meV": {"HSE06": 30, "DD-r²SCAN": 31, "HISS": 32, "r²SCAN": 30}, "Huang_Rhys_factor": {"HSE06": 49.0, "DD-r²SCAN": 49.0, "HISS": 51.0, "r²SCAN": 41.0}}], "electron_capture": {"reaction": "Ca_Hf–Ta_Hf(0) + e⁻ → Ca_Hf–Ta_Hf(-1)", "centre": "neutral", "energy_released_eV": {"HSE06": 4.98, "DD-r²SCAN": 5.39, "HISS": 5.37, "r²SCAN": 4.51}, "Marcus's_barrier_eV": {"HSE06": 2.21, "DD-r²SCAN": 2.45, "HISS": 2.16, "r²SCAN": 2.03}, "emitted_light_eV": {"HSE06": 3.3, "DD-r²SCAN": 3.68, "HISS": 3.59, "r²SCAN": 3.11}, "its_width_at_0_K_eV": {"HSE06": 0.63, "DD-r²SCAN": 0.64, "HISS": 0.65, "r²SCAN": 0.61}, "direct_multiphonon_cross_section_at_300_K_cm²": {"HSE06": "under 1e-24", "DD-r²SCAN": "under 1e-24", "HISS": "under 1e-24", "r²SCAN": "under 1e-24"}, "in_HSE06": {"coupling_eV_per_u½Å": 0.015, "coupling_taken_at": "Ca_Hf–Ta_Hf(0)", "Sommerfeld_factor_at_300_K": 1.0}}, "hole_capture": {"reaction": "Ca_Hf–Ta_Hf(-1) + h⁺ → Ca_Hf–Ta_Hf(0)", "centre": "attractive", "energy_released_eV": {"HSE06": 0.74, "DD-r²SCAN": 1.19, "HISS": 1.21, "r²SCAN": 0.08}, "barrier_rests_on_an_extended_curve_in": "HSE06, DD-r²SCAN, HISS and r²SCAN", "barrier_on_the_curves_eV": {"HSE06": 0.06, "DD-r²SCAN": 0.01, "HISS": 0.01}, "Marcus's_barrier_eV": {"HSE06": 0.08, "DD-r²SCAN": 0.02, "HISS": 0.03, "r²SCAN": 0.28}, "absorbed_light_that_frees_the_carrier_eV": {"HSE06": 2.42, "DD-r²SCAN": 2.9, "HISS": 2.98, "r²SCAN": 1.47}, "doubts_on_the_cross_section": "A value over 1.4e-14 cm² passes what s-wave scattering allows at 300 K, so it only shows that the capture is very fast.", "direct_multiphonon_cross_section_at_300_K_cm²": {"HSE06": 2e-14, "DD-r²SCAN": 1e-13, "HISS": 7.1e-14, "r²SCAN": 4.3e-18}, "its_range_among_the_hybrids_in_decades": 0.7, "in_HSE06": {"coupling_eV_per_u½Å": 0.014, "coupling_taken_at": "Ca_Hf–Ta_Hf(0)", "Sommerfeld_factor_at_300_K": 15.0, "coefficient_at_300_K_cm³_per_s": 1.3e-07, "cross_section_cm²": {"150 K": 2.5e-14, "450 K": 1.8e-14}, "its_activation_energy_near_300_K_eV": -0.01}}, "agreement_between_methods": {"the_level_lies": {"in the gap's lower half": "HSE06, DD-r²SCAN, HISS and r²SCAN"}, "the_lower_barrier_on_the_curves_is": {"the hole's": "HSE06, DD-r²SCAN, HISS and r²SCAN"}, "the_electron's_capture_is": {"inverted": "HSE06, DD-r²SCAN, HISS and r²SCAN"}, "the_hole's_capture_is": {"not inverted": "HSE06, DD-r²SCAN, HISS and r²SCAN"}, "range_of_λ_among_the_hybrids_as_percent_of_its_mean": 13}, "atoms_in_HSE06": {"orbital_that_takes_the_carrier": "By Löwdin's projections at x = 0.5 and one k-point, which can make like atoms differ, it has 51% on O11 (mostly p) and 29% on O14 (mostly p), and 7% on the half of the atoms that is furthest from the defect.", "bonds_and_near_distances_that_change_most_Å_from_0_to_-1": ["O11–O14 2.13 → 2.47", "O11–Ca1 2.338 → 2.184", "O15–Hf2 2.122 → 2.267", "Hf3–O14 2.225 → 2.098", "Hf1–O13 2.084 → 2.179", "Hf2–O11 2.042 → 1.952", "Hf1–O11 2.109 → 2.031"], "columns": "atom | place at x = 0, in Å from the defect's middle | move to x = 1, in Å | moments at x = 0 and 1, in μB | Bader charges likewise", "nearest_atoms": ["O1 | -0.13 0.35 -0.50 | -0.01 0.01 0.00 | 0.00 0.00 | -1.27 -1.27", "O2 | 0.33 2.79 0.46 | 0.01 0.00 -0.01 | 0.00 0.00 | -1.32 -1.32", "O4 | 2.09 -0.06 1.15 | 0.01 -0.03 -0.02 | 0.00 0.00 | -1.38 -1.39", "O5 | 2.98 2.40 -1.15 | 0.00 0.00 0.00 | 0.00 0.00 | -1.39 -1.39", "O6 | 2.51 -0.21 -1.41 | 0.00 0.00 0.00 | 0.00 0.00 | -1.40 -1.40", "O7 | 2.57 2.36 1.40 | 0.00 -0.02 0.00 | 0.00 0.00 | -1.39 -1.39", "O8 | -2.16 -2.86 -1.28 | -0.02 -0.01 -0.01 | 0.00 0.00 | -1.40 -1.40", "O10 | -2.61 -2.93 1.46 | -0.03 -0.01 0.01 | 0.00 0.00 | -1.40 -1.39", "O11 | 0.66 -2.35 0.54 | -0.23 -0.06 0.01 | 0.57 0.00 | -0.99 -1.35", "O12 | -3.10 -0.10 1.29 | -0.02 0.01 0.01 | 0.00 0.00 | -1.40 -1.41", "Hf1 | 0.98 -1.67 2.51 | 0.00 -0.07 -0.12 | 0.00 0.00 | 2.75 2.75", "Hf2 | 1.51 -4.00 -0.31 | -0.04 0.12 0.10 | 0.00 0.00 | 2.77 2.75", "O13 | 1.70 -0.23 3.83 | 0.00 -0.02 -0.03 | 0.00 0.00 | -1.41 -1.41", "O14 | 2.55 -2.78 1.41 | 0.15 -0.05 0.03 | 0.34 0.00 | -1.20 -1.41", "Hf3 | 3.24 -4.33 2.85 | 0.01 0.03 -0.02 | 0.02 0.00 | 2.77 2.77", "O15 | 2.56 -5.45 -1.44 | 0.00 0.01 0.01 | 0.00 0.00 | -1.41 -1.41"]}, "curves_in_HSE06": {"columns": "x | Q in u½Å | the cell's energy in eV above its own minimum, of Ca_Hf–Ta_Hf(0) | of Ca_Hf–Ta_Hf(-1). Brackets mark a point that the curve leaves out, as one charge's electrons are changing their state there or before it, and a dash one that wasn't obtained.", "points": ["-1.01 | -3.52 | 1.418 | 5.942", "-0.68 | -2.38 | 0.619 | 4.097", "-0.36 | -1.24 | 0.160 | 2.605", "0.00 | 0.00 | 0.000 | 1.388", "0.25 | 0.87 | 0.071 | 0.771", "0.50 | 1.74 | 0.268 | 0.339", "0.75 | 2.61 | 0.546 | 0.084", "1.00 | 3.48 | (0.591) | 0.000", "1.32 | 4.60 | (0.728) | 0.138", "1.67 | 5.82 | (1.172) | 0.599", "2.03 | 7.06 | (1.951) | 1.401", "2.40 | 8.36 | (3.125) | 2.602"]}, "host_crystal": {"primitive_cell_Å": ["5.1136 0.0000 -0.0068", "0.0000 5.1816 0.0000", "-0.8647 0.0000 5.2237"], "supercell_matrix": [[-1, 2, -1], [1, 2, 1], [2, -1, -1]], "nearest_image_Å": 12.4, "means_over_directions_in_r²SCAN": {"optical_permittivity": 4.55, "static_permittivity": 17.6, "mean_longitudinal_optical_phonon_meV": 83}, "masses_of_one_band_and_valley_in_HSE06": {"electron": {"density_of_states": 1.6, "harmonic_mean": 1.3}, "hole": {"density_of_states": 3.1, "harmonic_mean": 2.7}}}, "notes_on_the_results": {"notes_with_values_in_HSE06_unless_they_name_another_method": ["Ca_Hf–Ta_Hf(0) is never the lowest charge (a negative U), by at least 0.28 eV: +1 and -1 are equal at 0.99 eV from the valence band's edge.", "This Ca_Hf–Ta_Hf(-1) lies 0.03 eV above the lowest that was found at that charge. The level between the two charges' lowest states is at 0.71 eV from the valence band's edge."]}, "run_times": ["HSE06 relaxation and search for lower electronic states in our DFT code, 3 runs (144 atoms): 32 to 38 s each on one H100.", "HSE06 in our DFT code: both charges' relaxations, the points of both curves, and the searches for lower electronic states (144 atoms): 253 s on one H100.", "HSE06 relaxation of the perfect supercell, and band edges in the primitive cell, in our DFT code (144 atoms): 19 s on one H200.", "HSE06 electron–phonon couplings with the band edges in our DFT code (144 atoms): 124 s on one H100.", "DD-r²SCAN in our DFT code: both charges' relaxations, the points of both curves, and the searches for lower electronic states (144 atoms): 325 s on one H100.", "DD-r²SCAN relaxation of the perfect supercell, and band edges in the primitive cell, in our DFT code (144 atoms): 17 s on one H200.", "HISS in our DFT code: both charges' relaxations, the points of both curves, and the searches for lower electronic states (144 atoms): 376 s on one H100.", "HISS relaxation of the perfect supercell, and band edges in the primitive cell, in our DFT code (144 atoms): 49 s on one H200.", "r²SCAN in our DFT code: both charges' relaxations, the points of both curves, and the searches for lower electronic states (144 atoms): 1,304 s on 32 vCPUs (AMD EPYC 9755).", "r²SCAN relaxation of the perfect supercell, and band edges in the primitive cell, in our DFT code (144 atoms): 20 s on 32 vCPUs (AMD EPYC)."]}